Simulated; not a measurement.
{"formula": "Sc4Fe3Al16", "space_group": "P4/mmm", "property": "Bader charges", "method": {"name": "r²SCAN, with Bader's analysis of the density", "program": "our DFT code", "known_error": "In our tests on over 100 crystals, our DFT code's and VASP's mean charges of an element differed by 0.01 e in the median, and by about 0.3 e at most, in perchlorates, where our DFT code's match a calculation with all the electrons."}, "notes": ["Sites are numbered by element in the order of the structure's list, and are given only where an element's atoms differ by 0.05 e or more.", "A Bader charge is not an oxidation state: in a salt it's usually smaller, and in an alloy it also counts how the atoms share the space.", "Our own script averages the atoms' charges, and gives any maximum of the density on a bond between two like atoms of a non-metal or metalloid to those atoms.", "Electrons between the atoms, as in an electride, count as an atom's unless the density has a maximum there.", "The remaining notes are on the crystal's structure and ground state.", "r²SCAN puts the magnetic metals Cr, Fe and Co too low in energy beside many of their compounds, so one that has been made can seem unstable, most of all where that element is among its competing phases.", "r²SCAN can give a metal moments that are too large, or that the real one lacks, and can choose the wrong order."], "values": {"mean_charges_e": {"Sc": 1.37, "Fe": -3.53, "Al": 0.32}, "charges_of_unlike_sites_e": {"Fe1": -3.59, "Fe2": -3.51, "Al1": -0.05, "Al2": -0.53, "Al3": 0.1, "Al4": 0.73}, "mean_basin_volumes_Å3": {"Sc": 11.7, "Fe": 29.2, "Al": 15.3}}, "structure": {"cell": {"a": 5.902, "c": 10.892}, "sites": [["Sc", "4i", 0, 0.5, 0.188], ["Fe", "1a", 0, 0, 0], ["Fe", "2e", 0, 0.5, 0.5], ["Al", "2g", 0, 0, 0.2125], ["Al", "2h", 0.5, 0.5, 0.1935], ["Al", "4j", 0.2768, 0.2768, 0], ["Al", "8r", 0.2508, 0.2508, 0.3794]], "relaxed_in": "r²SCAN", "starting_structure": "a calculated one from the Alexandria database"}, "ground_state": {"method": "r²SCAN", "program": "our DFT code", "energy_above_hull_meV_per_atom": 64, "magnetic_order": "antiferromagnetic"}, "run_times": {"this_property": ["Our DFT code, r²SCAN single point with Bader charges (46 atoms, 144 k-points, spin-polarised): 2.4 min on 16 vCPUs (AMD EPYC)."]}}